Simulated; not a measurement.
{"material": "VSi₂ on diamond(111)", "family": "contacts to diamond", "design": {"semiconductor": "diamond", "face": "(111)", "contact": "VSi2", "termination": null}, "name": "VSi₂ on diamond(111)", "semiconductor": "diamond", "semiconductor_face": "(111)", "contact": "VSi2", "contact_structure": "CrSi₂ type", "contact_space_group": "P6_222", "spin": "none, so any magnetic order is left out", "terminating_element": null, "segregated_element": null, "method": "Periodic cells of alternating semiconductor and contact, each with two interfaces and its own orientation of the contact, which takes the strain. The learned potential PET-MAD chose each cell's endings and arrangement. Our DFT code then relaxed all but the semiconductor's middle in r²SCAN (PAW, 480 eV). A barrier joins r²SCAN's Fermi level to the bulk's HSE06 band edges through the electrostatic potential in that middle, with spin–orbit coupling in the valence edge. It and the interface energy are means of the cell's two interfaces. The interface energy is against the bulk semiconductor and the strained contact, whose strain energy is the learned potential's, at the chemical potentials given, which are in the middle of any range that is left free, and against the pure element for any added atoms. That with no reservoir has each cell at the potentials that favour it least, of those that the two crystals allow. A relaxation has settled once its forces are under 0.12 eV/Å and the next step promises under 0.03 eV, or once they are under 0.35 eV/Å and two steps have gained under 0.03 eV.", "check_against_measurements": {"summary": "This method failed its comparison with measurements on such contacts. Against published hole barriers of 38 contacts on bare or terminated diamond, it was 0.62 eV off (root mean square), and 0.31 eV too high on average. The difference between two contacts or terminations was 0.66 eV off, which ties with the 0.67 eV of predicting none. Compounds and interface energies are unchecked. That comparison came before terminated faces were made to keep their order, and a rerun of most of those cases was no better. The calculated gap is 5.30 eV, against a measured 5.47 (as quoted by Baumann and Nemanich, Journal of Applied Physics 83, 2072, 1998). So these values are this method's, and aren't known to be a real contact's.", "properties": {}}, "notes": ["with one cell, the barrier is that of the arrangement found, and another search could give a different one", "every interface is clean and at 0 K; the search lets the outer 3 to 4 Å of each crystal mix, which for a reactive metal can take up most or all of the contact, as that may be only 11 Å thick", "the search is short and can miss the lowest arrangement, and the barriers have no image lowering or band bending", "the k-mesh is shifted to leave out the zone's centre, so states at a band's very edge aren't sampled; a negative barrier means that the Fermi level lies in the band, and its size is rough", "VASP supplied the band edges' small steps from the k-mesh to the true extrema, and the spin–orbit shift"], "caution": "Some of these results are doubtful; see the notes after them.", "electron_barrier_eV": 4.77, "hole_barrier_eV": 0.52, "hse06_band_gap_eV": 5.3, "interface_energy_J_per_m2": 3.38, "interface_energy_with_no_reservoir_J_per_m2": 3.38, "values_are": "means over the cells", "cells_without_a_result": 0, "barrier_standard_error_eV": 0.14, "barrier_standard_error_is": "from the 0.14 eV by which such a contact's cells usually scatter", "chemical_potentials_against_the_elements_eV": {"C": 0.0, "V": -0.7, "Si": -0.35}, "cells": [{"contact_face": "(0001)", "contact_strains_percent": [-3.7, -3.7], "area_angstrom2": 32.9, "formula": "C120Si36V18", "electron_barrier_eV": 4.77, "hole_barrier_eV": 0.52, "interface_energy_J_per_m2": 3.38, "rough_electron_barriers_at_the_semiconductors_upper_and_lower_faces_from_the_field_in_its_middle_eV": [4.83, 4.71], "k_mesh": [6, 4, 1], "largest_force_eV_per_angstrom": 0.232, "relaxation_settled": true, "thickest_mixed_layer_angstrom": 0.0, "contact_atoms": 54, "contact_atoms_over_3.6_angstrom_from_the_semiconductors": 42, "structure_from_the_learned_potential": {"lattice_angstrom": [[0.0, 4.361, 0.0], [-7.553, 0.0, 0.0], [-1.256, -1.447, 40.267]], "species": ["Si", "Si", "Si", "Si", "V", "V", "V", "V", "Si", "Si", "Si", "Si", "C", "C", "C", "C", "C", "C", "C", "C", "C", "C", "C", "C", "C", "C", "C", "C", "C", "C", "C", "C", "C", "C", "C", "C", "C", "C", "C", "C", "C", "C", "C", "C", "C", "C", "C", "C", "C", "C", "C", "C", "C", "C", "C", "C", "C", "C", "C", "C", "C", "C", "C", "C", "C", "C", "C", "C", "C", "C", "C", "C", "C", "C", "C", "C", "C", "C", "C", "C", "C", "C", "C", "C", "C", "C", "C", "C", "C", "C", "C", "C", "C", "C", "C", "C", "C", "C", "C", "C", "C", "C", "C", "C", "C", "C", "C", "C", "C", "C", "C", "C", "C", "C", "C", "C", "C", "C", "C", "C", "C", "C", "C", "C", "C", "C", "C", "C", "C", "C", "C", "C", "Si", "Si", "Si", "Si", "V", "V", "V", "V", "Si", "Si", "Si", "Si", "Si", "Si", "Si", "Si", "V", "V", "Si", "Si", "Si", "Si", "V", "V", "Si", "Si", "V", "V", "Si", "Si", "Si", "Si", "Si", "Si", "V", "V", "Si", "Si", "Si", "Si", "V", "V"], "cartesian_positions_angstrom": [[-6.894, 3.229, -14.8], [-0.674, 1.12, -14.799], [-3.118, 1.049, -14.8], [-4.451, 3.301, -14.799], [-5.673, 1.084, -14.647], [-1.897, 3.264, -14.647], [-0.005, -0.006, -12.836], [-3.782, 2.175, -12.837], [-1.233, 2.123, -12.467], [-6.329, 2.228, -12.467], [-5.009, 4.303, -12.466], [-2.552, 0.048, -12.468], [-0.004, 4.358, -10.571], [-3.78, 2.179, -10.573], [-6.297, 2.173, -10.514], [-1.264, 2.185, -10.512], [-2.517, 4.355, -10.514], [-5.041, 0.003, -10.51], [-5.038, 2.902, -10.04], [-2.524, 2.905, -10.041], [-1.259, 0.725, -10.038], [-3.779, 0.729, -10.04], [-0.002, 2.908, -10.035], [-6.301, 0.723, -10.037], [-5.04, 2.913, -8.476], [-2.523, 2.908, -8.474], [-0.005, 2.908, -8.469], [-3.782, 0.73, -8.476], [-1.262, 0.731, -8.474], [-6.299, 0.722, -8.472], [-2.524, 1.454, -7.964], [-3.78, 3.637, -7.964], [-5.043, 1.458, -7.969], [-6.301, 3.631, -7.959], [-7.555, 1.454, -7.966], [-1.264, 3.64, -7.967], [-2.52, 1.455, -6.422], [-3.779, 3.632, -6.424], [-6.296, 3.634, -6.418], [-5.035, 1.453, -6.425], [-7.554, 1.452, -6.424], [-1.26, 3.634, -6.426], [-3.778, 2.181, -5.909], [-6.295, 2.178, -5.908], [-0.002, -0.0, -5.906], [-2.52, -0.002, -5.915], [-1.26, 2.18, -5.908], [-5.035, 4.361, -5.908], [-6.297, 2.182, -4.363], [-7.557, 0.003, -4.368], [-2.52, 0.001, -4.371], [-1.26, 2.182, -4.366], [-3.779, 2.181, -4.372], [-5.039, 0.003, -4.368], [-3.78, 0.729, -3.851], [-5.034, 2.911, -3.851], [-1.261, 0.728, -3.85], [-2.521, 2.906, -3.85], [-6.298, 0.726, -3.849], [-7.558, 2.913, -3.849], [-3.777, 0.727, -2.313], [-5.036, 2.907, -2.313], [-1.259, 0.727, -2.313], [-2.518, 2.907, -2.313], [-6.294, 0.727, -2.313], [-7.553, 2.907, -2.313], [-2.518, 1.454, -1.799], [-3.777, 3.634, -1.799], [0.0, 1.454, -1.799], [-1.259, 3.634, -1.799], [-5.036, 1.454, -1.799], [-6.294, 3.634, -1.799], [-2.518, 1.454, -0.257], [-3.777, 3.634, -0.257], [0.0, 1.454, -0.257], [-1.259, 3.634, -0.257], [-5.036, 1.454, -0.257], [-6.294, 3.634, -0.257], [-1.259, 2.18, 0.257], [-2.518, 4.361, 0.257], [-6.294, 2.18, 0.257], [0.0, 4.361, 0.257], [-3.777, 2.18, 0.257], [-5.036, 4.361, 0.257], [-1.259, 2.18, 1.799], [-2.518, 4.361, 1.799], [-6.294, 2.18, 1.799], [0.0, 4.361, 1.799], [-3.777, 2.18, 1.799], [-5.036, 4.361, 1.799], [0.0, 2.907, 2.313], [-1.259, 0.727, 2.313], [-5.036, 2.907, 2.313], [-6.294, 0.727, 2.313], [-2.518, 2.907, 2.313], [-3.777, 0.727, 2.313], [-0.001, 2.907, 3.847], [-1.257, 0.725, 3.853], [-5.032, 2.902, 3.849], [-6.3, 0.724, 3.849], [-2.52, 2.903, 3.85], [-3.777, 0.723, 3.851], [-2.519, 1.449, 4.36], [-5.039, 1.446, 4.358], [-3.776, 3.632, 4.359], [-0.0, 1.456, 4.359], [-1.261, 3.629, 4.36], [-6.292, 3.629, 4.355], [-5.03, 1.449, 5.904], [-3.771, 3.637, 5.902], [-1.255, 3.63, 5.906], [-7.551, 1.46, 5.903], [-2.519, 1.451, 5.902], [-6.3, 3.634, 5.899], [-0.001, 0.007, 6.412], [-3.776, 2.186, 6.409], [-1.261, 2.174, 6.413], [-2.51, 4.362, 6.414], [-5.038, 4.351, 6.411], [-6.285, 2.182, 6.413], [-0.003, 0.005, 7.974], [-1.254, 2.176, 7.976], [-3.778, 2.181, 7.971], [-2.512, -0.003, 7.974], [-5.031, 4.352, 7.974], [-6.292, 2.18, 7.975], [-3.771, 0.731, 8.445], [-2.52, 2.9, 8.449], [-7.549, 2.916, 8.452], [-6.292, 0.718, 8.445], [-5.033, 2.9, 8.509], [-1.261, 0.725, 8.509], [-3.806, 0.674, 10.403], [-2.489, 2.961, 10.404], [-6.266, 0.78, 10.401], [-0.029, 2.855, 10.405], [-5.036, 2.909, 10.774], [-1.259, 0.729, 10.774], [-3.151, 1.817, 12.588], [-6.927, 3.998, 12.587], [-5.706, 1.782, 12.737], [-1.93, 3.963, 12.737], [-4.372, 4.036, 12.738], [-0.596, 1.856, 12.738], [-6.314, 2.896, 14.826], [-2.538, 0.716, 14.826], [-7.542, 0.742, 14.828], [-3.765, 2.922, 14.828], [-1.264, 2.909, 14.85], [-5.041, 0.729, 14.85], [-6.316, 0.755, 16.974], [-2.539, 2.935, 16.975], [-7.541, 2.883, 16.975], [-3.764, 0.702, 16.975], [-5.041, 2.909, 16.97], [-1.264, 0.729, 16.97], [-1.92, 3.999, 19.102], [-5.697, 1.818, 19.102], [-6.929, 3.999, 19.104], [-3.153, 1.819, 19.104], [-4.384, 4.0, 19.104], [-0.608, 1.82, 19.104], [-6.316, 2.882, 21.23], [-2.539, 0.702, 21.23], [-7.543, 0.755, 21.232], [-3.766, 2.936, 21.232], [-1.266, 2.909, 21.238], [-5.042, 0.729, 21.238], [-6.316, 0.742, 23.379], [-2.54, 2.922, 23.379], [-7.543, 2.896, 23.377], [-3.766, 0.716, 23.377], [-5.042, 2.909, 23.358], [-1.265, 0.728, 23.359]]}, "structure_relaxed_in_r2scan": {"lattice_angstrom": [[0.0, 4.361, 0.0], [-7.553, 0.0, 0.0], [-1.261, -1.462, 40.415]], "species": ["Si", "Si", "Si", "Si", "V", "V", "V", "V", "Si", "Si", "Si", "Si", "C", "C", "C", "C", "C", "C", "C", "C", "C", "C", "C", "C", "C", "C", "C", "C", "C", "C", "C", "C", "C", "C", "C", "C", "C", "C", "C", "C", "C", "C", "C", "C", "C", "C", "C", "C", "C", "C", "C", "C", "C", "C", "C", "C", "C", "C", "C", "C", "C", "C", "C", "C", "C", "C", "C", "C", "C", "C", "C", "C", "C", "C", "C", "C", "C", "C", "C", "C", "C", "C", "C", "C", "C", "C", "C", "C", "C", "C", "C", "C", "C", "C", "C", "C", "C", "C", "C", "C", "C", "C", "C", "C", "C", "C", "C", "C", "C", "C", "C", "C", "C", "C", "C", "C", "C", "C", "C", "C", "C", "C", "C", "C", "C", "C", "C", "C", "C", "C", "C", "C", "Si", "Si", "Si", "Si", "V", "V", "V", "V", "Si", "Si", "Si", "Si", "Si", "Si", "Si", "Si", "V", "V", "Si", "Si", "Si", "Si", "V", "V", "Si", "Si", "V", "V", "Si", "Si", "Si", "Si", "Si", "Si", "V", "V", "Si", "Si", "Si", "Si", "V", "V"], "cartesian_positions_angstrom": [[-6.87, 3.235, -14.84], [-0.651, 1.138, -14.845], [-3.094, 1.055, -14.841], [-4.427, 3.319, -14.845], [-5.649, 1.096, -14.664], [-1.872, 3.276, -14.664], [-0.004, -0.002, -12.879], [-3.78, 2.178, -12.879], [-1.215, 2.096, -12.449], [-6.343, 2.262, -12.449], [-4.991, 4.276, -12.449], [-2.566, 0.081, -12.449], [-0.005, 4.359, -10.568], [-3.782, 2.175, -10.568], [-6.294, 2.174, -10.499], [-1.267, 2.185, -10.499], [-2.518, 4.35, -10.499], [-5.045, 0.006, -10.499], [-5.032, 2.904, -10.041], [-2.53, 2.898, -10.041], [-1.257, 0.722, -10.041], [-3.779, 0.731, -10.038], [-0.004, 2.915, -10.038], [-6.307, 0.723, -10.042], [-5.037, 2.907, -8.473], [-2.522, 2.905, -8.478], [0.002, 2.911, -8.47], [-3.778, 0.725, -8.47], [-1.258, 0.725, -8.473], [-6.3, 0.726, -8.478], [-2.519, 1.453, -7.97], [-3.779, 3.63, -7.966], [-5.039, 1.453, -7.969], [-6.294, 3.638, -7.963], [-7.555, 1.454, -7.966], [-1.262, 3.632, -7.967], [-2.517, 1.455, -6.424], [-3.776, 3.635, -6.421], [-6.294, 3.634, -6.417], [-5.037, 1.456, -6.422], [-7.552, 1.456, -6.421], [-1.259, 3.634, -6.421], [-3.777, 2.18, -5.91], [-6.295, 2.182, -5.905], [-0.001, 0.002, -5.909], [-2.518, 0.003, -5.912], [-1.258, 2.18, -5.909], [-5.034, 4.363, -5.91], [-6.292, 2.183, -4.362], [-7.551, 0.002, -4.366], [-2.516, -0.003, -4.369], [-1.257, 2.18, -4.366], [-3.773, 2.179, -4.367], [-5.033, 0.0, -4.367], [-3.773, 0.725, -3.855], [-5.03, 2.908, -3.854], [-1.259, 0.726, -3.855], [-2.516, 2.906, -3.853], [-6.291, 0.728, -3.854], [-7.553, 2.909, -3.855], [-3.777, 0.727, -2.313], [-5.036, 2.907, -2.313], [-1.259, 0.727, -2.313], [-2.518, 2.907, -2.313], [-6.294, 0.727, -2.313], [-7.553, 2.907, -2.313], [-2.518, 1.454, -1.799], [-3.777, 3.634, -1.799], [0.0, 1.454, -1.799], [-1.259, 3.634, -1.799], [-5.036, 1.454, -1.799], [-6.294, 3.634, -1.799], [-2.518, 1.454, -0.257], [-3.777, 3.634, -0.257], [0.0, 1.454, -0.257], [-1.259, 3.634, -0.257], [-5.036, 1.454, -0.257], [-6.294, 3.634, -0.257], [-1.259, 2.18, 0.257], [-2.518, 4.361, 0.257], [-6.294, 2.18, 0.257], [0.0, 4.361, 0.257], [-3.777, 2.18, 0.257], [-5.036, 4.361, 0.257], [-1.259, 2.18, 1.799], [-2.518, 4.361, 1.799], [-6.294, 2.18, 1.799], [0.0, 4.361, 1.799], [-3.777, 2.18, 1.799], [-5.036, 4.361, 1.799], [0.0, 2.907, 2.313], [-1.259, 0.727, 2.313], [-5.036, 2.907, 2.313], [-6.294, 0.727, 2.313], [-2.518, 2.907, 2.313], [-3.777, 0.727, 2.313], [-0.004, 2.905, 3.855], [-1.264, 0.728, 3.855], [-5.038, 2.908, 3.855], [-6.297, 0.727, 3.855], [-2.519, 2.909, 3.855], [-3.781, 0.727, 3.856], [-2.522, 1.455, 4.371], [-5.039, 1.454, 4.371], [-3.78, 3.635, 4.37], [-0.004, 1.452, 4.37], [-1.26, 3.635, 4.371], [-6.297, 3.634, 4.371], [-5.038, 1.463, 5.917], [-3.78, 3.638, 5.916], [-1.264, 3.633, 5.917], [-7.553, 1.448, 5.917], [-2.52, 1.458, 5.919], [-6.296, 3.638, 5.918], [-0.008, -0.003, 6.426], [-3.78, 2.187, 6.425], [-1.256, 2.178, 6.423], [-2.519, 4.364, 6.423], [-5.037, 4.368, 6.42], [-6.298, 2.185, 6.422], [-0.011, 0.007, 7.988], [-1.263, 2.176, 7.99], [-3.786, 2.187, 7.987], [-2.514, 0.007, 7.99], [-5.039, 4.357, 7.988], [-6.291, 2.188, 7.99], [-3.776, 0.737, 8.446], [-2.527, 2.905, 8.447], [-7.553, 2.917, 8.446], [-6.303, 0.725, 8.446], [-5.038, 2.911, 8.515], [-1.262, 0.73, 8.516], [-3.823, 0.647, 10.397], [-2.473, 2.991, 10.398], [-6.249, 0.811, 10.397], [-0.046, 2.828, 10.397], [-5.038, 2.91, 10.822], [-1.261, 0.73, 10.822], [-3.131, 1.813, 12.611], [-6.908, 3.993, 12.611], [-5.686, 1.77, 12.788], [-1.909, 3.951, 12.788], [-4.353, 4.034, 12.784], [-0.576, 1.853, 12.784], [-6.284, 2.895, 14.891], [-2.507, 0.715, 14.891], [-7.528, 0.733, 14.888], [-3.752, 2.913, 14.888], [-1.241, 2.904, 14.917], [-5.017, 0.723, 14.917], [-6.289, 0.749, 17.042], [-2.513, 2.929, 17.042], [-7.523, 2.878, 17.042], [-3.746, 0.698, 17.042], [-5.018, 2.904, 17.047], [-1.241, 0.723, 17.047], [-1.894, 3.994, 19.178], [-5.671, 1.813, 19.178], [-6.906, 3.994, 19.178], [-3.13, 1.813, 19.178], [-4.365, 3.994, 19.178], [-0.588, 1.813, 19.178], [-6.29, 2.878, 21.315], [-2.513, 0.697, 21.315], [-7.524, 0.748, 21.315], [-3.747, 2.928, 21.315], [-1.242, 2.903, 21.31], [-5.018, 0.722, 21.31], [-6.284, 0.731, 23.466], [-2.508, 2.911, 23.466], [-7.529, 2.894, 23.469], [-3.753, 0.713, 23.469], [-5.018, 2.903, 23.44], [-1.241, 0.723, 23.44]]}}], "notes_on_the_results": {"notes": ["at hole barriers under 0.59 eV the Fermi level is inside r²SCAN's own valence band, whose holes may hold the barrier up"]}, "run_times": ["structure search with the learned potential PET-MAD (174 atoms): 1,012 s on 16 vCPUs (AMD EPYC).", "r²SCAN relaxation in our DFT code (174 atoms): 350 s on 16 vCPUs (AMD EPYC).", "r²SCAN single point in our DFT code (174 atoms): 482 s on 16 vCPUs (AMD EPYC)."]}